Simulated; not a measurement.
{"formula": "Li4TeS", "space_group": "P4/mmm", "property": "effective masses", "method": {"name": "r²SCAN without spin–orbit coupling or phonons, as the bare bands' conductivity masses, averaged over each edge's carriers at 300 K", "program": "The DFT code and BoltzTraP2 26.3.1", "known_error": "In our tests against HSE06 with spin–orbit coupling, r²SCAN's mean masses were 8% off for the electrons of 12 semiconductors and 13% off for the holes of nine, which were mostly too light."}, "notes": ["A carrier's mass is the harmonic mean over directions.", "The distance to the next band is the least at one k-point, among the states within 0.1 eV of the edge.", "Spin–orbit coupling on its heavy atoms can change the masses markedly.", "Spin–orbit coupling splits a degenerate valence top, and can make the holes' density-of-states mass lighter.", "The remaining notes are on the crystal's structure and ground state.", "The gap in r²SCAN is typically 20 to 30% too narrow, by our tests.", "With spin–orbit coupling a gap in r²SCAN is usually too narrow, so it needn't be nearer the real one than the gap without."], "structure": {"cell": {"a": 4.295, "c": 6.191}, "sites": [["Li", "4i", 0, 0.5, 0.2735], ["Te", "1a", 0, 0, 0], ["S", "1d", 0.5, 0.5, 0.5]], "relaxed_in": "r²SCAN", "starting_structure": "a calculated one from the Alexandria database"}, "values": {"electron_mass_mₑ": 0.39, "electron_masses_by_direction_mₑ": {"in the ab plane": 0.4, "along c": 0.36}, "electron_density_of_states_mass_mₑ": 0.5, "effective_density_of_conduction_states_at_300_K_per_cm3": 8.9e+18, "conduction_bottom_at": "Γ", "distance_to_the_next_conduction_band_eV": 0.4, "hole_mass_mₑ": 0.76, "hole_masses_by_direction_mₑ": {"in the ab plane": 0.57, "along c": 2.5}, "hole_density_of_states_mass_mₑ": 5.1, "effective_density_of_valence_states_at_300_K_per_cm3": 2.9e+20, "valence_top_at": "Γ", "distance_to_the_next_valence_band_eV": 0.0}, "ground_state": {"method": "r²SCAN", "program": "dft", "energy_above_hull_meV_per_atom": 45, "magnetic_order": "none"}, "notes_on_the_results": {"notes": ["Two bands meet at the valence top, to within 5 meV."]}, "run_times": {"this_property": ["r²SCAN single point with band energies, 7 runs (6 atoms, 72 k-points): from 4 s (bands at 60 k-points) to 12 s (bands at 320 k-points) on 4 vCPUs, summing to 58 s.", "BoltzTraP2, band interpolation and Boltzmann transport (6 atoms, 5 bands, 730 irreducible k-points): 34 s on 4 vCPUs (AMD EPYC).", "Together these used 6.1 vCPU-minutes."]}}